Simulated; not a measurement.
{"formula": "C4H4O3N2", "space_group": "P-1", "property": "relaxed structure and formation energy", "method": {"name": "r²SCAN+rVV10", "program": "dft", "known_error": "On molecular and organic crystals with hydrogen in our tests, none with a Hubbard U, it put 14 formation energies 0.1 eV per atom below their measured enthalpies, and made volumes 5% too small, on average. Its competing phases and elements may have used any of our builds. Put on one zero, their energies agreed within 0.13 meV per atom in nine of ten, but about one magnetic run in fifty ended in another state."}, "notes": ["The hull is built from a list of measured and predicted phases of these elements, in the same method. Most of those were relaxed by a learned potential and then loosely by DFT, which in a few left the potential's cell as it was.", "The formation energy leaves out zero-point energy, which matters with so much hydrogen, and in our tests those of compounds rich in N–H bonds lay 0.06 to 0.19 eV per atom below their measured enthalpies.", "The cohesive energy is relative to free atoms, and not to free molecules.", "An organic compound can lie far above the hull and still keep, since its bonds change only over high barriers.", "A label such as C1 counts that element's sites, in the structure's order.", "The formation energy is relative to graphite, H₂ molecules, O₂ molecules and N₂ molecules.", "In a crystal of molecules, the gap in r²SCAN+rVV10 was typically 35 to 45% narrower than by G₀W₀ in our tests."], "values": {"formation_energy_eV_per_atom": -0.572, "energy_above_hull_meV_per_atom": 127, "cohesive_energy_eV_per_atom": 5.06, "band_gap_eV": 2.8, "gap_is_direct": false, "least_direct_gap_eV": 2.9, "density_g_per_cm3": 1.9, "volume_Å3_per_atom": 8.62, "magnetic_order": "none", "dimensions_of_bonding": 0, "is_polar": false, "nearest_neighbours_Å": {"H–O": 0.98, "H–N": 1.03, "C–H": 1.08, "C–O": 1.24}, "neighbours": {"C1": "1 H at 1.08 Å, 1 C at 1.36 Å and 1 N at 1.37 Å (C–C–N 121°)", "C2": "1 O at 1.24 Å, 1 N at 1.38 Å and 1 C at 1.44 Å", "C3": "1 O at 1.34 Å and 2 C at 1.36 and 1.44 Å", "C4": "1 O at 1.25 Å and 2 N at 1.35 and 1.36 Å", "H1": "1 C at 1.08 Å", "H2": "1 N at 1.03 Å, facing 1 O at 1.77 Å (N–H···O 177°)", "H3": "1 N at 1.03 Å, facing 1 O at 1.75 Å (N–H···O 177°)", "H4": "1 O at 0.98 Å, facing 1 O at 1.80 Å (O–H···O 142°)", "O1 and O3": "1 C at 1.24 to 1.25 Å", "O2": "1 H at 0.98 Å and 1 C at 1.34 Å", "N1 and N2": "1 H at 1.03 Å and 2 C at 1.35 to 1.38 Å (C–N–C 123 to 126°)"}, "lowest_mixture_of_other_formulas": [{"formula": "C3H3O3N3", "space_group": "C2/c", "share_of_atoms": 0.462, "formation_energy_eV_per_atom": -0.711, "structure_is_from": "the Materials Project"}, {"formula": "NH4HCO3", "space_group": "Pccn", "share_of_atoms": 0.385, "formation_energy_eV_per_atom": -0.965, "structure_is_from": "the Materials Project"}, {"formula": "C", "share_of_atoms": 0.154}], "energy_above_that_mixture_meV_per_atom": 127}, "measured": ["Measured at 150 K: a = 4.620 Å, b = 7.049 Å, c = 7.345 Å, α = 88.17°, β = 81.50° and γ = 86.25° (Copley et al., CrystEngComm, 2005; COD 7216065). The relaxed volume is 5.1% smaller. In the measured cell, the relaxed fractional coordinates put every atom but H within 0.06 Å of its measured place, and every H within 0.22 Å. A measured place of H is often rough, above all where it was found with X-rays, which hardly see H and put it too near the atom that it is bonded to.", "Measured: volume 9.08 Å³/atom (150 K, diffraction)."], "structure": {"cell": {"a": 4.482, "b": 7.031, "c": 7.173, "alpha": 88.12, "beta": 83.51, "gamma": 86.02}, "sites": [["C", "2i", 0.0495, 0.0615, 0.2032], ["C", "2i", 0.072, 0.4031, 0.2054], ["C", "2i", 0.182, 0.2199, 0.1319], ["C", "2i", 0.3181, 0.7567, 0.5954], ["H", "2i", 0.1265, 0.9191, 0.1596], ["H", "2i", 0.2738, 0.4688, 0.6146], ["H", "2i", 0.2953, 0.0468, 0.6146], ["H", "2i", 0.4946, 0.3345, 0.9662], ["O", "2i", 0.1898, 0.5541, 0.159], ["O", "2i", 0.4149, 0.2095, -0.0033], ["O", "2i", 0.4538, 0.2545, 0.5222], ["N", "2i", 0.1793, 0.5983, 0.6644], ["N", "2i", 0.1939, 0.9244, 0.663]], "relaxed_in": "r²SCAN+rVV10", "before_relaxation": {"source": "a measured one from the Crystallography Open Database", "space_group": "P-1", "cell": {"a": 4.62, "b": 7.049, "c": 7.345, "alpha": 88.17, "beta": 81.5, "gamma": 86.25}, "sites": [["C", "2i", 0.0548, 0.0636, 0.2043], ["C", "2i", 0.0706, 0.4055, 0.2063], ["C", "2i", 0.1837, 0.2213, 0.1356], ["C", "2i", 0.316, 0.7572, 0.5975], ["H", "2i", 0.1332, 0.9424, 0.1615], ["H", "2i", 0.266, 0.495, 0.618], ["H", "2i", 0.275, 0.03, 0.627], ["H", "2i", 0.465, 0.3233, 0.989], ["O", "2i", 0.1848, 0.5542, 0.1594], ["O", "2i", 0.4196, 0.211, 0.0029], ["O", "2i", 0.4566, 0.2543, 0.5177], ["N", "2i", 0.1791, 0.5977, 0.6653], ["N", "2i", 0.1909, 0.9236, 0.6634]]}}, "notes_on_the_results": {"notes": ["DFT reaches this structure both by itself and after a learned potential has taken the relaxation's first steps. No distortion of lower symmetry was looked for, except any that an order of spins or orbitals brings, so the crystal may be unstable against one.", "Its volume ends 5% smaller than in the measured structure from which it began. The calculation leaves out thermal and zero-point expansion.", "The strongest bonds, judged by their lengths, form separate C₄H₄O₃N₂ groups, and the shortest contact between those is H–O at 1.75 Å. Between atoms other than H it is O–O at 2.64 Å.", "Another structure of this formula, a measured one (COD 4505326) in space group P2_1/c, made of separate C₄H₄O₃N₂ molecules whose atoms are bonded differently, lies 24 meV per atom below the crystal. That structure has a formation energy of −0.596 eV per atom and 9.8 Å³ per atom, and is listed with 52 atoms in its primitive cell. On its own mesh of k-points, that structure's gap is 4.1 eV in r²SCAN+rVV10.", "No moments survive from a start with parallel spins.", "The band gap is indirect, from a point near k = (0.3, 0.41, −0.09) to the zone-boundary point k = (0, 0.5, 0.5). The least direct gap lies at a point near k = (0.19, 0.47, 0.45). Here k is in the reciprocal axes of the conventional cell."]}, "run_times": {"relaxation_and_ground_state": ["The learned potential PET-MAD, first guess at the structure, which DFT may not use (26 atoms): 16 s on 4 vCPUs (Intel Xeon).", "r²SCAN+rVV10 single point, 2 runs (26 atoms, 40 k-points, spin-polarised): 7 to 8 s each on 16 vCPUs (AMD EPYC).", "r²SCAN+rVV10 relaxation, 5 runs (26 atoms): from 6 s (45 k-points, 2 steps) to 17 s (40 k-points, 13 steps) on 16 vCPUs (AMD EPYC), summing to 56 s.", "r²SCAN+rVV10 single point with band energies, 3 runs (26 atoms, 45 k-points): from 6 s (bands at 15 k-points) to 9 s (bands at 170 k-points) on 16 vCPUs (AMD EPYC), summing to 22 s.", "Together these used 26 vCPU-minutes."]}}